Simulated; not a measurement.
{"formula": "Ru2SeS3", "space_group": "P2_1", "property": "second-order optical susceptibility", "method": {"name": "r²SCAN perturbation theory to third order, for the electrons at low frequency with the ions held", "program": "The DFT code, with our own scripts for the figures over directions", "known_error": "In our tests on CdTe, ZnGeP₂, GaAs and ZnO, whose gaps in r²SCAN are under 1.5 eV, the largest entries were 1.2, 1.2, 1.35 and 3.2 times those measured with infrared light (ZnO's by Zu et al., arXiv:2304.14532), and a smaller entry was far rougher."}, "notes": ["The response has local fields but no excitons, and keeps r²SCAN's own gap, which is about 0.7 eV on its k-mesh, though a mesh can miss the band edges.", "d is half of χ⁽²⁾, in Voigt's notation with x, y and z along a, b and c. Symmetry, and Kleinman's at low frequency, gives the entries that aren't listed, and all change sign in the inverted crystal.", "A powder's d is Kurtz and Perry's root mean square over orientations, which ignores phase matching. The largest d is a size, without its sign."], "structure": {"cell": {"a": 5.72, "b": 5.721, "c": 5.724, "beta": 90.69}, "sites": [["Ru", "2a", -0.0001, 0, 0.2594], ["Ru", "2a", 0.4925, 0.5082, 0.2515], ["Se", "2a", 0.1172, 0.8889, 0.8667], ["S", "2a", 0.1155, 0.6205, 0.3681], ["S", "2a", 0.3869, 0.1188, 0.3642], ["S", "2a", 0.3878, 0.3928, 0.8591]], "relaxed_in": "r²SCAN", "starting_structure": "a calculated one from the Materials Project"}, "values": {"powder_d_pm_per_V": 7.1, "largest_d_with_pump_and_harmonic_polarised_alike_pm_per_V": 12.0, "light_polarised_for_that_d": "at θ = 50° from z and φ = 134° from x", "d_pm_per_V": {"d23": 7.23, "d16": 5.4, "d14": -4.53, "d22": -3.49}, "refractive_indices_for_light_polarised": {"at θ = 47° from z and φ = 0° from x": 3.849, "along b": 3.868, "at θ = 43° from z and φ = 180° from x": 3.898}, "miller_ratio_pm_per_V": 0.003}, "ground_state": {"method": "r²SCAN", "program": "dft", "energy_above_hull_meV_per_atom": 25, "magnetic_order": "none"}, "notes_on_the_results": {"notes": ["Miller's ratio is the powder's d over the cube of the mean linear susceptibility. The run bounds its own numerical error at 0.03 pm/V in an entry of d.", "The remaining notes are on the crystal's structure and ground state.", "At its size, the gap in r²SCAN is typically 20 to 40% too narrow, by our tests, and can be under half the real one."]}, "run_times": {"this_property": ["r²SCAN DFPT Raman tensors and χ⁽²⁾ with their ground state (12 atoms, 4×4×4 k-mesh, 6×6×6 k-mesh for the density and further k-points of its own for the field's response): 5.9 min on 16 vCPUs (Intel Xeon)."]}}